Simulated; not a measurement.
{"formula": "KN3", "space_group": "I4/mcm", "property": "relaxed structure and ground state", "method": {"name": "HSEsol", "program": "dft", "in_general": "The crystal is relaxed with density functional theory in a plane-wave PAW code, using HSEsol, a hybrid of PBEsol with a quarter of exact exchange at short range, with spin. DFT starts from a learned potential's guess (PET-MAD or PET-OMat) where that lies near the starting structure, and from the starting structure too where the guess goes far. A few collinear magnetic orders are tried wherever a moment survives, and the relaxation keeps the starting symmetry unless such an order lowers it. All this is at 0 K, for perfectly ordered crystals, without zero-point energy, spin–orbit coupling, a Hubbard U or long-range dispersion forces. Here r²SCAN relaxes each crystal first and searches its magnetic orders. HSEsol then relaxes it again on a coarser k-mesh, and its energy is corrected to the usual mesh by the change that r²SCAN shows between the two. In HSE06, where we tested it, that leaves an error of about 2 meV per atom in an insulator, and up to 20 in a metal. Where both functionals give a crystal no moments and a gap of over 0.15 eV, and r²SCAN shows that the coarser mesh displaces its structure, that is corrected in the same way.", "caveats": ["HSEsol keeps HSE06's screening length, which HSE06's authors chose partly by its agreement with 13 solids' measured band gaps, and this crystal may have been among them."]}, "values": {"volume_Å3_per_atom": 16.08, "density_g_per_cm3": 2.09, "formation_energy_eV_per_atom": -0.128, "band_gap_eV": 5.53, "least_direct_gap_eV": 5.53, "magnetic_order": "none"}, "structure": {"cell": {"a": 6.051, "c": 7.026}, "sites": [["K", "4a", 0, 0, 0.25], ["N", "4d", 0, 0.5, 0], ["N", "8h", 0.1361, 0.6361, 0]], "relaxed_in": "HSEsol", "starting_structure": "a measured one from the Crystallography Open Database", "before_relaxation": {"space_group": "I4/mcm", "cell": {"a": 6.094, "c": 7.056}, "sites": [["K", "4a", 0, 0, 0.25], ["N", "4d", 0, 0.5, 0], ["N", "8h", 0.133, 0.633, 0]]}}, "measured": ["Measured at an unlisted temperature: a = 6.094 Å and c = 7.056 Å (Frevel, Journal of the American Chemical Society, 1936; COD 1010391). Cells that old were often given in kX units, and so may be 0.2% too short. The relaxed volume is 1.8% smaller. In the measured cell, the relaxed fractional coordinates put every atom within 0.03 Å of its measured place."], "notes_on_the_results": {"notes": ["Relaxed KN₃: space group I4/mcm, 8 atoms in the primitive cell, 16.08 Å³ per atom, 2.09 g/cm³", "Neighbours: K has 8 N at 2.93 Å [KN₈ square antiprism; 8 more N at 3.50 Å]. N1 has 2 N at 1.17 Å (180° apart). N2 has 1 N at 1.17 Å and 4 K at 2.93 Å. The shortest K–K distance is 3.51 Å.", "Formation energy: −0.128 eV per atom, from bcc K (space group Im-3m) and N₂ molecules.", "Magnetism: no moments.", "r²SCAN had relaxed the crystal to 16.32 Å³ per atom.", "Band gap (HSEsol): 5.53 eV, direct, at the zone-boundary point k = (0, 0, 1). On this structure r²SCAN's gap is 4.74 eV, and direct. Here k is in the reciprocal axes of the conventional cell."]}, "run_times": {"this_calculation": ["r²SCAN single point, 4 runs (8 atoms): from 2 s (3×3×3 k-mesh) to 5 s (7×7×7 k-mesh) on 4 vCPUs (AMD EPYC), summing to 15 s.", "r²SCAN relaxation (8 atoms, 4×4×4 k-mesh, 4 steps): 9 s on 4 vCPUs (AMD EPYC).", "HSEsol relaxation (8 atoms, 3×3×3 k-mesh, 4 steps): 13 s on 16 vCPUs (AMD EPYC).", "r²SCAN single point with band energies, 2 runs (8 atoms, 4×4×4 k-mesh): 2 s (bands at 13 k-points) and 3 s (bands at 57 k-points) on 4 vCPUs (AMD EPYC).", "HSEsol single point with band energies (8 atoms, 45 k-points, bands at 4 k-points): 19 s on 16 vCPUs (AMD EPYC).", "Together these used 10 vCPU-minutes."]}}